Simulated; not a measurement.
{"formula": "YPt", "space_group": "Pnma", "property": "relaxed structure and ground state", "method": {"name": "optB86b-vdW", "program": "VASP 6.6.1", "in_general": "The crystal is relaxed with density functional theory in VASP, a plane-wave PAW code, using optB86b-vdW, a nonlocal van der Waals functional, with spin. DFT starts from a learned potential's guess (PET-MAD or PET-OMat) where that lies near the starting structure, and from the starting structure too where the guess goes far. A few collinear magnetic orders are tried wherever a moment survives, and the relaxation keeps the starting symmetry unless such an order lowers it. All this is at 0 K, for perfectly ordered crystals, without zero-point energy, spin–orbit coupling or a Hubbard U. VASP gives the energies, forces and stresses, and our own optimiser moves the atoms and the cell, with the stress corrected for the finite cutoff."}, "structure": {"cell": {"a": 6.99, "b": 4.5, "c": 5.545}, "sites": [["Y", "4c", 0.1829, 0.25, 0.1403], ["Pt", "4c", 0.0434, 0.25, 0.6552]], "relaxed_in": "optB86b-vdW", "starting_structure": "a calculated one from the Materials Project", "before_relaxation": {"space_group": "Pnma", "cell": {"a": 7.046, "b": 4.514, "c": 5.552}, "sites": [["Y", "4c", 0.182, 0.25, 0.1396], ["Pt", "4c", 0.0428, 0.25, 0.6529]]}}, "values": {"volume_Å3_per_atom": 21.8, "density_g_per_cm3": 10.81, "formation_energy_eV_per_atom": -1.295, "band_gap_eV": 0.0, "magnetic_order": "none"}, "notes_on_the_results": {"notes": ["Relaxed YPt: space group Pnma, 8 atoms in the primitive cell, 21.80 Å³ per atom, 10.81 g/cm³", "Neighbours: Y has 7 Pt at 2.86 to 3.02 Å and 8 Y (4 at 3.69, 2 at 3.70 and 2 at 3.74 Å). Pt has 7 Y at 2.86 to 3.02 Å and 2 Pt at 2.90 Å.", "Formation energy: −1.295 eV per atom, from hcp Y (space group P6_3/mmc) and fcc Pt (space group Fm-3m).", "Magnetism: no moments. No lower state came from starting with parallel or opposed spins.", "Band gap (optB86b-vdW): none, so it is a metal. The density of states at the Fermi level, averaged over about 0.1 eV, is 0.59 per eV per atom."]}, "run_times": {"this_calculation": ["VASP, optB86b-vdW single point, 9 runs (8 atoms): from 52 s (120 k-points, light settings) to 3.2 min (36 k-points, spin-polarised, light settings) on 16 vCPUs (AMD EPYC), summing to 19 min.", "The learned potential PET-OMat, finite-difference Hessian to precondition DFT's relaxation, 2 runs (8 atoms): 8 to 9 s each on 4 vCPUs (AMD EPYC).", "VASP, optB86b-vdW relaxation, 2 runs (8 atoms): 11 min (120 k-points, 9 steps) and 16 min (240 k-points, 8 steps) on 16 vCPUs.", "VASP, optB86b-vdW single point with band energies (8 atoms, 240 k-points, bands at 150 k-points): 3.7 min on 16 vCPUs (Intel Xeon).", "Together these used 13 vCPU-hours."]}}